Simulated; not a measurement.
{"formula": "MnRh", "space_group": "Pm-3m", "property": "altermagnetism and spin splitting", "method": {"name": "r²SCAN", "program": "dft", "known_error": "Its classing of a given order agreed with a second analysis for all 137 antiferromagnets in our tests, so it is as sure as the calculated order and structure."}, "notes": ["These values belong to the calculated collinear order, which may well not be the real one, and another order would have others.", "In the calculated order, spins are opposed in half of the Mn–Mn pairs at 3.03 Å and in half at 4.29 Å. The real crystal's pattern can be another.", "The remaining notes are on the crystal's structure and ground state.", "r²SCAN can give a metal moments that are too large, or that the real one lacks, and can choose the wrong order.", "r²SCAN's large moments on Mn made several metals' volumes over 5% too large in our tests."], "caution": "The crystal's structure or ground state is in some doubt; see the notes after the results.", "structure": {"cell": {"a": 3.034}, "sites": [["Mn", "1a", 0, 0, 0], ["Rh", "1b", 0.5, 0.5, 0.5]], "relaxed_in": "r²SCAN", "starting_structure": "a measured one from the Crystallography Open Database"}, "values": {"is_altermagnet": false, "largest_spin_moment_within_a_sphere_μB": 3.89}, "measured": ["Measured on MnRh (tetragonal CuAu (L1_0) type, P4/mmm): ordered moment 2.3 μB (for Mn, 77 K, neutron diffraction)."], "ground_state": {"method": "r²SCAN", "program": "dft", "energy_above_hull_meV_per_atom": 0, "magnetic_order": "antiferromagnetic", "kind_of_order_is_decided_in_this_method": false}, "notes_on_the_results": {"notes": ["It isn't an altermagnet, since a translation takes one spin's atoms to the other's, which makes the two spins' bands the same at every k-point. None of the orders that were searched is one.", "The remaining notes are on the crystal's structure and ground state.", "The magnetic order is undecided, since the lowest states are too close to rank with confidence."]}}